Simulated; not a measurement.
{"formula": "Hf4Ni3As8", "space_group": "P-4m2", "property": "orbital make-up of the electronic states", "method": {"name": "r²SCAN, with Löwdin's projections of the states", "program": "our DFT code", "known_error": "In our tests on 61 crystals, our DFT code and VASP agreed within 0.05 eV on a centre and 1 point on a share nine times in ten, but another choice of orbitals often changes a share by 10 to 60% of itself, and typically moves a centre by 0.1 eV, or by 0.3 for an early metal's d and 0.7 for a metal's p."}, "notes": ["Our DFT code projects the states on free atoms' orbitals, made orthogonal by Löwdin's method, and our own script averages over energy, so counts and shares are approximate.", "A shell's centre is the mean energy of the middle 80% of its filled states, over all its element's atoms, and its marks are the means around their 10% and 90% points. Its count includes its share of the bonds, so a formally empty shell has one too.", "Energies are from the Fermi level, and states are counted down to −12 eV, or −17 for Hf 5d, As 4s and As 4p. A shell may have gaps between its marks, so its centre is a mean and needn't be a level. Weight in a distant band can pull a mark far out, and the centre too.", "Densities of states are of both spins, and are converged to about 5%, except beside narrow peaks and in dips. Those at the Fermi level are averaged over about 0.1 eV, so beside a steep edge they take in its tail.", "The rest of the states lies in shells that aren't named, such as most elements' outer s, or in no orbital, as between the atoms. Most metals' empty p shells aren't projected on, so their neighbours' counts and shares take in part of that weight.", "These states are calculated without spin–orbit coupling, which would split Hf 5d."], "structure": {"cell": {"a": 3.806, "c": 17.314}, "sites": [["Hf", "2g", 0, 0.5, 0.1328], ["Hf", "2g", 0, 0.5, 0.6231], ["Ni", "1a", 0, 0, 0], ["Ni", "1b", 0.5, 0.5, 0], ["Ni", "1c", 0.5, 0.5, 0.5], ["As", "2e", 0, 0, 0.2549], ["As", "2f", 0.5, 0.5, 0.2552], ["As", "2g", 0, 0.5, 0.4282], ["As", "2g", 0, 0.5, 0.918]], "relaxed_in": "r²SCAN", "starting_structure": "a calculated one from the Materials Project"}, "values": {"filled_shells": {"Hf 5d": {"electrons_per_atom": 3.1, "centre_eV": -3.51, "lower_mark_eV": null, "upper_mark_eV": -0.7}, "Ni 3d": {"electrons_per_atom": 8.9, "centre_eV": -2.2, "lower_mark_eV": -4.2, "upper_mark_eV": -0.7}, "As 4s": {"electrons_per_atom": 1.6, "centre_eV": -11.81, "lower_mark_eV": -14.0, "upper_mark_eV": -6.1}, "As 4p": {"electrons_per_atom": 3.6, "centre_eV": -4.33, "lower_mark_eV": -7.7, "upper_mark_eV": -1.4}}, "states_at_the_fermi_level_per_eV_per_atom": 0.26, "mean_states_per_eV_per_atom_in_ranges_from_the_fermi_level": {"−1.5 to 0 eV": 0.6, "−0.3 to 0 eV": 0.5, "0 to 0.3 eV": 0.28, "0 to 1.5 eV": 0.3}, "shares_at_the_fermi_level_percent": {"As 4p": 38, "Hf 5d": 27, "Ni 3d": 25, "As 4s": 5, "the rest": 5}, "states_at_the_fermi_level_per_eV_per_atom_of_its_element": {"Hf 5d": 0.26, "Ni 3d": 0.33, "As 4s": 0.025, "As 4p": 0.19}}, "ground_state": {"method": "r²SCAN", "program": "our DFT code", "energy_above_hull_meV_per_atom": 36, "magnetic_order": "none"}, "notes_on_the_results": {"notes": ["Part of Hf 5d lies far down, among the s bands, which pull its lower mark down to −9.8 eV, so that isn't given as a value.", "Within 1.5 eV of the Fermi level the density of states, per eV and atom and averaged over about 0.1 eV, is highest (0.86) at the lower end of that range. Within 1.5 eV of the Fermi level it is lowest (0.20) at +0.50 eV."]}, "run_times": {"this_property": ["Our DFT code, r²SCAN single point with density of states (15 atoms, 243 k-points, 1,156-point k-mesh for the density of states): 1.9 min on 16 vCPUs (Intel Xeon)."]}}